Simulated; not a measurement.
{"formula": "Rb2Ag2NpTe4", "space_group": "C2/m", "property": "Mössbauer parameters", "of": {"nucleus": "237Np"}, "method": {"name": "r²SCAN+rVV10", "program": "dft", "known_error": "In our tests its isomer shifts missed 6 measured ones by 6 mm/s on average, of a range of 92."}, "notes": ["The parameters are for atoms at rest. They are calculated with harder PAW data than usual. Velocities are for the γ ray of 59.54 keV. The coupling is eQVzz, for the ground level's tabulated quadrupole moment Q of +3886 mb (Stone, IAEA, INDC(NDS)-0833, 2021).", "The isomer shift is against NpAl₂, from the density at the nucleus by a straight line that is fitted to the measured shifts of 6 sites. So few sites, of which only one is in a metal, make the known error itself unsure. The one of Np(VI) was missed by 16 mm/s when it was left out of the fit. We haven't compared this nucleus's calculated couplings with measured ones.", "Spin–orbit coupling is left out, which can move the gradients at and beside Np and Te. In our tests it moved some heavy elements' by next to nothing, and Bi's in Bi₂Se₃ by over half.", "The gradients are those of the magnetic state, whose order, uneven filling of the orbitals or slight distortion can give a site a gradient or an asymmetry that the structure's symmetry forbids.", "The remaining notes are on the crystal's structure and ground state.", "A partly filled 5f shell has several states in r²SCAN, and a calculation can end in one that is up to 0.1 eV per atom above the lowest, with another gap and another ranking of the magnetic orders.", "The ground state's moments on neptunium are the spins alone, without the orbital moments that spin–orbit coupling brings. The real moments on neptunium, and their order, may be quite different, or they may vanish.", "r²SCAN+rVV10 can choose the wrong magnetic order, or give one to a crystal that really has none."], "caution": "The crystal's structure or ground state is in some doubt; see the notes after the results.", "values": {"sites": {"Np": {"isomer_shift_mm_per_s": 8, "quadrupole_coupling_mm_per_s": null}}}, "structure": {"cell": {"a": 16.308, "b": 4.492, "c": 8.615, "beta": 109.71}, "sites": [["Rb", "4i", 0.1335, 0, 0.571], ["Ag", "4i", 0.3156, 0, 0.0138], ["Np", "2a", 0, 0, 0], ["Te", "4i", 0.1951, 0, 0.1942], ["Te", "4i", 0.4866, 0, 0.2382]], "relaxed_in": "r²SCAN+rVV10", "starting_structure": "a calculated one from the Alexandria database"}, "ground_state": {"method": "r²SCAN+rVV10", "program": "dft", "energy_above_hull_meV_per_atom": 0, "magnetic_order": "antiferromagnetic"}, "notes_on_the_results": {"notes": ["At Np the calculation gives a quadrupole coupling eQVzz of −15.23 mm/s, from Vzz = −7.78 at 37° to its shortest bond (to Te) and η = 0.94, with Vzz in 10²¹ V/m².", "No quadrupole coupling is given as a value, since the f shell may be partly filled, and this calculation can't be relied on for which of its orbitals are filled.", "No hyperfine field is given, since at Np it usually comes mostly from the 5f electrons' orbital moment, which needs spin–orbit coupling.", "The remaining notes are on the crystal's structure and ground state.", "The ground state's band edges weren't searched for again with spin–orbit coupling, so its gap with that may be too wide.", "In r²SCAN+rVV10, a gap as narrow as this crystal's is often half the real one, or less."]}, "run_times": {"this_property": ["r²SCAN+rVV10 single point with electric field gradients (18 atoms, 80 k-points, spin-polarised, 800 eV cutoff): 20 min on 16 vCPUs (Intel Xeon)."]}}